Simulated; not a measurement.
{"formula": "TlSr2AtO6", "space_group": "R3", "property": "electric field gradients and quadrupole couplings", "method": {"name": "r²SCAN", "program": "dft", "known_error": "In our tests on 74 crystals, 83 quadrupole couplings of various elements lay typically 10% from the measured ones, and within 25% four times in five, though small ones can be far off."}, "notes": ["The gradients are for atoms at rest. Vzz is the tensor's principal value of largest size. A coupling is the size of eQVzz/h, for the isotope's tabulated quadrupole moment Q (Stone, IAEA, INDC(NDS)-0833, 2021). A site's number counts its element's sites in the structure's order.", "Spin–orbit coupling is left out, which can move the gradients at and beside Tl and At. In our tests it moved some heavy elements' by next to nothing, and Bi's in Bi₂Se₃ by over half.", "We haven't compared a gradient at Tl and At with measurement, so the known error doesn't cover it.", "The remaining notes are on the crystal's structure and ground state.", "Nearly all the compounds of At from which the hull is built are copies of like elements' compounds, so a missing competing phase is likelier than usual.", "Spin–orbit coupling, left out unless a result names it, is strong in At. In our r²SCAN tests it raised four astatides' formation energies by 0.2 eV per At atom, lowered KAtF₄'s by as much, and narrowed the astatides' gaps by up to 0.9 eV.", "The gap in r²SCAN is typically 20 to 30% too narrow, by our tests.", "With spin–orbit coupling a gap in r²SCAN is usually too narrow, so it needn't be nearer the real one than the gap without."], "structure": {"cell": {"a": 6.036, "c": 14.757}, "sites": [["Tl", "3a", 0, 0, 0], ["Sr", "3a", 0, 0, 0.2342], ["Sr", "3a", 0, 0, 0.7356], ["At", "3a", 0, 0, 0.5031], ["O", "9b", 0.0048, 0.4111, 0.7637], ["O", "9b", 0.027, 0.6065, 0.2606]], "relaxed_in": "r²SCAN", "starting_structure": "a guess, made by putting other elements into another crystal's structure, with its cell estimated from like compounds, by learned potentials and a fit to DFT's volumes"}, "values": {"sites": {"Tl": {"Vzz_1e21_V_per_m2": 4.36, "asymmetry": 0.0}, "Sr1": {"Vzz_1e21_V_per_m2": 7.35, "asymmetry": 0.0, "isotope": "87Sr", "quadrupole_coupling_size_MHz": 54.2, "highest_NQR_line_MHz": 9.03}, "Sr2": {"Vzz_1e21_V_per_m2": 6.32, "asymmetry": 0.0, "isotope": "87Sr", "quadrupole_coupling_size_MHz": 46.6, "highest_NQR_line_MHz": 7.77}, "At": {"Vzz_1e21_V_per_m2": -1.57, "asymmetry": 0.0}, "O1": {"Vzz_1e21_V_per_m2": 9.4, "asymmetry": 0.12, "Vzz_axis": "at 12° to its shortest bond (to At)", "isotope": "17O", "quadrupole_coupling_size_MHz": 5.82, "highest_NQR_line_MHz": 1.74}, "O2": {"Vzz_1e21_V_per_m2": 10.4, "asymmetry": 0.13, "Vzz_axis": "at 16° to its shortest bond (to At)", "isotope": "17O", "quadrupole_coupling_size_MHz": 6.42, "highest_NQR_line_MHz": 1.92}}}, "ground_state": {"method": "r²SCAN", "program": "dft", "energy_above_hull_meV_per_atom": 0, "magnetic_order": "none"}, "notes_on_the_results": {"notes": ["By Löwdin's projections, O1's p orbital along the axis of Vzz holds 1.49 electrons, and the two across it 1.76 each on average; O2's p orbital along the axis of Vzz holds 1.48 electrons, and the two across it 1.77 each on average. These counts move charge from anions to cations, so they compare only between sites with like neighbours, and to about 0.03 electron. In our tests such counts followed large changes of a gradient, but not always those of about 10%."]}, "run_times": {"this_property": ["r²SCAN single point with electric field gradients (10 atoms, 6×6×6 k-mesh): 9 s on 4 vCPUs (AMD EPYC).", "r²SCAN single point (10 atoms, 6×6×6 k-mesh): 28 s on 4 vCPUs (Intel Xeon).", "Together these used 2.5 vCPU-minutes."]}}